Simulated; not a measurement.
{"what": "the F 1s, Al 2p and O 1s XPS lines at a defect", "defect": "a vacancy of O", "passivant": "F", "place": "1.9 Å into the amorphous Al₂O₃ from interface 1, amorphous InGaZn₄O₇ under amorphous Al₂O₃", "stack": "amorphous Al₂O₃ on amorphous InGaZn₄O₇", "model": "The clean cell has 273 atoms and is 11.0 × 11.0 Å in the plane. It repeats 14 Å of amorphous InGaZn₄O₇ and 11 Å of amorphous Al₂O₃, with no vacuum. The periodic stack has 14 Å of amorphous InGaZn₄O₇ and 11 Å of amorphous Al₂O₃, with two abrupt interfaces and no hydrogen. Both glasses were melted and quenched together, with walls to keep their cations from mixing, on the learned potential NEP89, and then annealed on the learned potential PET-MAD, while a restraint kept the layers from polarising along the normal. This one was chosen from 10 that r²SCAN relaxed, by their energies, gaps, built-in fields and odd coordinations. r²SCAN aged it by keeping whichever of 490 local disturbances lowered it, and relaxed its atoms and its period at a fixed area. The disorder of so small a cell leaves a built-in field of about 0.6 V/nm in the amorphous Al₂O₃, in r²SCAN. It is one model of many possible local structures.", "method": "XPS binding energies by ΔSCF in VASP 6.6.1, with plane waves to 420 eV and PAW potentials, in the screened hybrid HSE06, the meta-GGA r²SCAN and the GGA PBEsol, each self-consistent. A binding energy is the total energy with one core electron taken from one atom, less the ground state's, with the atoms held. The valence electrons relax about the hole. The hole is spherical and has no spin, and the other core electrons are frozen, so there are no multiplets, spin–orbit splittings, satellites or widths. The structures were relaxed beforehand in our DFT code's HSE06. The runs have the one k-point (¼, ¼, ¼). The electron leaves the cell, and the hole's periodic images are removed by this study's own solution of Komsa and Pasquarello's model, with the layers' calculated optical permittivities. That leaves a lone hole at its nearest interface, with the thick layer on each side going on for ever, and with any layer of under 8.5 Å between them as it is. No layer has free carriers. The defect has the lowest form that a search found near its site, from starts that were built by rule or proposed by learned potentials. It's named as it was built, and its bonds show what it became. Only a few of the added and near atoms have a hole. Most near ones were picked for a bond to an added atom or for the largest change of their potential in our DFT code, so they aren't typical. Each charge has the spin that a search for lower electronic states found in our DFT code, and keeps it with the hole. Of the charges that stayed at the defect, those given are up to three that HSE06 has lowest as the Fermi level crosses the upper half of the gap of amorphous InGaZn₄O₇, with the one at its top, and the neutral one of a bare O vacancy. None under −4 was tried, and those over +4 only for some impurities and added protons. The defect's own images are removed by that model too, with static permittivities, and its cell is lined up with the clean stack at the far atoms. The PAW files are Al_GW, F, Ga_d, In_d, O and Zn. VASP's warning from BRMIX comes once, as a charged cell's run starts from neutral atoms' densities, and is harmless there. Where mixing didn't settle, a run went on by direct minimisation, and any error from FEXCP is that first try's.", "known_errors": "Against measurements, this study's HSE06 values (r²SCAN's at metals) were off on average by 0.32 eV (28.4%) in 55 shifts of atoms at interfaces or defects (with the right sign in 50 of the 51 of 0.3 eV or more), 0.33 eV (12.1%) in 16 shifts between layers (with the right sign in 16 of the 16 of 0.3 eV or more) and 0.42 eV (42% of a typical shift of 1 eV) in 38 lines counted from another element's or from a metal's Fermi level. Our marks are 25% with nine right signs in ten for each of the first two groups, and 0.5 eV for the third. By those, the first misses. Without GeO₂'s values, whose miss led us to change Ge's PAW file, the first group was 0.29 eV (26.6%) off, and the first misses. 49 more measured values have no calculated one. A measured peak's assignment to a bonding is itself often inferred, and some were measured on another shell, as Ga's and Ge's 3d. Of the shifts in the first two groups, O's 12 were 0.50 eV (32.1%) off. As a test of the frozen core, HSE06's shifts between gas molecules were set against all-electron ΔSCF in PySCF: F 1s was, on average over 9 shifts, 0.05 eV (3%) off, mostly too large; Al 2p was, on average over 2 shifts, 0.15 eV (12%) off; O 1s was, on average over 15 shifts, 0.02 eV (1%) off. In r²SCAN, a cell of twice the area moved six shifts in three clean stacks by up to 0.04 eV (4% of a shift of 1 eV), and a 4 × 4 mesh of k-points by up to 0.01. A shift between two layers includes this model's interface dipole. Its error can only be judged from the band offsets, which have the functional's own error too. Over this study's defects the size checks average 0.02, 0.03 and 0.07 eV at charges 0, ±1 and ±2 (about 9, 3 and 6% of the initial-state changes), though far-reaching forms have none. At ±3 and ±4, where few have one, the correction for the defect's images averages 0.4 eV (25%). No higher charge has one, so those are the least sure. ", "conventions": "A shift is positive where the binding energy is higher, and counts from a layer's mean line in the clean stack: Al 2p and O 1s from that of the amorphous Al₂O₃ and O 1s from that of the amorphous InGaZn₄O₇. A mean line is that of the layer's regular inner atoms, with their mean initial state and the mean screening of up to three of them. A shift's initial-state part is that of the core's Kohn–Sham level in the ground state, and its final-state part is the rest, which comes from how the hole is screened. Where both layers have an element, each atom's shift counts from the layer in which it lies. No shift between the two layers is given, since this model's interface dipole is probably far from a real stack's. Each binding energy is calculated as a difference from the same line in a gas, and put on an absolute scale by the measured F 1s at 694.23 eV in HF (as given in Huang, J. Chem. Theory Comput., 20, 7990, 2024), Al 2p at 79.33 eV in Al(C₅H₇O₂)₃ (as given in Schaaf, Lawrence Berkeley Laboratory preprint LBL-4176, 1975, on an old scale that is probably about 0.2 eV low) and O 1s at 539.9 eV in H₂O (as given in Huang, J. Chem. Theory Comput., 20, 7990, 2024). A shift uses no measured value. The valence edge of amorphous InGaZn₄O₇ is its bulk's, at the layer's middle in the clean stack, in each functional's own bands, and a crystal's includes spin–orbit coupling. Its distance from this cell's last filled level is our DFT code's, with r²SCAN's for PBEsol. A measurement from the Fermi level is higher by that level's height over the edge. An IAO charge is an atom's charge in our DFT code's intrinsic atomic orbitals, in HSE06, without the hole. Atoms keep their numbers in the clean stack. A depth counts from the plane that divides two layers, which an interface's own atoms can lie on either side of. Interface 1 is amorphous InGaZn₄O₇ under amorphous Al₂O₃. Interface 2 is amorphous InGaZn₄O₇ over amorphous Al₂O₃. Added atoms follow the last. A change is an atom's binding energy with the defect, less its own in the clean stack. Places in Å count from the defect's centre, with z across the layers.", "mean_lines_of_the_clean_stack": [{"line": "O 1s", "layer": "amorphous InGaZn₄O₇", "inner_atoms": 42, "of_which_a_hole_counts_in_the_mean": 3, "shift_eV": "the zero", "O 1s binding energy from the valence edge of amorphous InGaZn₄O₇, eV": {"HSE06": 527.95, "r²SCAN": 528.76, "PBEsol": 529.07}, "standard_deviation_of_their_initial_state_shifts_in_PBEsol_eV": 0.35, "slope_of_the_layer's_initial_state_shifts_along_z_in_PBEsol_eV_per_nm": -0.35, "part of the line that is screening by the other layers, in the continuum model, eV": 0.03}, {"line": "Al 2p", "layer": "amorphous Al₂O₃", "inner_atoms": 26, "of_which_a_hole_counts_in_the_mean": 3, "shift_eV": "the zero", "Al 2p binding energy on a scale that puts the mean O 1s line of the amorphous Al₂O₃ at 531 eV, eV": {"HSE06": 74.61, "r²SCAN": 74.56, "PBEsol": 74.47}, "slope_of_the_layer's_initial_state_shifts_along_z_in_PBEsol_eV_per_nm": 0.39, "part of the line that is screening by the other layers, in the continuum model, eV": -0.05}, {"line": "O 1s", "layer": "amorphous Al₂O₃", "inner_atoms": 34, "of_which_a_hole_counts_in_the_mean": 3, "shift_eV": "the zero", "standard_deviation_of_their_initial_state_shifts_in_PBEsol_eV": 0.35, "slope_of_the_layer's_initial_state_shifts_along_z_in_PBEsol_eV_per_nm": 0.39, "part of the line that is screening by the other layers, in the continuum model, eV": -0.05}], "the_same_atoms_in_the_clean_stack": [{"atom": "Al144", "place": "2.1 Å into the amorphous Al₂O₃ from interface 1", "bonds_angstrom": {"O216": 1.811, "O228": 1.868, "O273": 1.884, "O255": 1.928, "O101": 1.946, "O222": 2.018}, "iao_charge": 1.2, "Al 2p shift, eV": {"HSE06": -0.45, "r²SCAN": -0.43, "PBEsol": -0.45}, "parts_of_PBEsol's_shift_eV": {"final_state": -0.17}}, {"atom": "O255", "place": "0.1 Å into the amorphous Al₂O₃ from interface 1", "bonds_angstrom": {"Al146": 1.802, "Al144": 1.928, "Zn34": 1.977, "Zn24": 2.094}, "iao_charge": -1.07, "parts_of_PBEsol's_shift_eV": {"initial_state": 0.31, "final_state": -0.55}}], "with_the_defect": [{"charge": "+1", "net_spin_moment_mu_B": 0, "Fermi levels at which our DFT code's HSE06 has it lowest of the charges that stayed at the defect, in eV over the valence edge of amorphous InGaZn₄O₇ where that layer comes nearest, in a gap of 2.47 eV": [0.0, 2.47], "place": "2.1 Å into the amorphous Al₂O₃ from interface 1", "new_bonds_angstrom": {"Zn34–O143": 2.26, "O87–Al192": 2.01, "Al192–F274": 1.84}, "atoms_with_a_hole": [{"atom": "F274", "which": "added", "place": "2.1 Å into the amorphous Al₂O₃ from interface 1", "bonds_angstrom": {"Al192": 1.836}, "iao_charge": -0.51, "F 1s binding energy on a scale that puts the mean O 1s line of the amorphous Al₂O₃ at 531 eV, eV": {"HSE06": 685.78, "r²SCAN": 685.87, "PBEsol": 685.7}}, {"atom": "Al144", "which": "2.3 Å from the defect's centre", "place": "2.1 Å into the amorphous Al₂O₃ from interface 1", "bonds_angstrom": {"O216": 1.8, "O228": 1.842, "O222": 1.877, "O273": 1.879, "O255": 1.923}, "iao_charge": 1.23, "Al 2p shift, eV": {"HSE06": 0.14, "r²SCAN": 0.13, "PBEsol": 0.09}, "parts_of_PBEsol's_shift_eV": {"initial_state": 0.2, "final_state": -0.11}, "change_eV": {"HSE06": 0.59, "r²SCAN": 0.56, "PBEsol": 0.54}, "parts_of_PBEsol's_change_eV": {"initial_state": 0.48, "final_state": 0.06}}, {"atom": "O255", "which": "2.7 Å from the defect's centre", "place": "0.2 Å into the amorphous Al₂O₃ from interface 1", "bonds_angstrom": {"Al146": 1.778, "Al144": 1.923, "Zn34": 2.018, "Zn24": 2.155}, "iao_charge": -1.05, "O 1s shift, eV": {"HSE06": 0.3}, "parts_of_PBEsol's_shift_eV": {"initial_state": 0.78, "final_state": -0.53}, "change_eV": {"HSE06": 0.56, "r²SCAN": 0.54, "PBEsol": 0.49}, "parts_of_PBEsol's_change_eV": {"initial_state": 0.47, "final_state": 0.02}}], "near_atoms_angstrom": {"F274": [0.0, 0.0, 0.0], "Al192": [-1.66, 0.76], "Al144": [1.47, -1.74, -0.05], "Al149": [1.97, 0.41, 1.25], "O269": [-1.29, 0.59, -2.01], "Al146": [0.4, 0.03, -2.49], "O216": [1.46, -1.33, 1.7], "O261": [-2.53, -0.66, 0.33], "O234": [-1.28, 2.15, 0.84], "O255": [1.05, -1.53, -1.92], "O228": [2.69, -0.37, -0.2], "O257": [1.58, 2.28, 0.35], "O273": [-0.08, -2.8, 0.05], "O262": [0.86, 1.13, 2.41], "Al186": [-1.82, -2.28, -0.1], "Al161": [0.32, 2.56, 1.6], "O245": [1.42, 1.45, -2.36]}, "PBEsol's initial-state changes of the near atoms' lines, with no hole, eV": {"Al192 2p": 0.55, "Al144 2p": 0.48, "O269 1s": 0.33, "Al146 2p": 0.39, "O216 1s": 0.4, "O261 1s": 0.19, "O234 1s": 0.15, "O255 1s": 0.47, "O228 1s": 0.46, "O273 1s": 0.34, "Al186 2p": 0.27, "Al161 2p": 0.2, "O245 1s": 0.39}}], "agreement_of_the_functionals_on_the_changes": {"margin": 0.1, "all methods": {"on_each_atom's_sign": {"agree": 2, "disagree": 0}, "on_each_pair's_order": {"agree": 0, "disagree": 0, "too_close_to_tell": 1}}, "r²SCAN against HSE06": {"on_each_atom's_sign": {"agree": 2, "disagree": 0}, "on_each_pair's_order": {"agree": 0, "disagree": 0, "too_close_to_tell": 1}, "mean_difference": -0.025, "mean_absolute_difference_as_percent_of_the_mean_size": 4.3, "mean_absolute_difference_in_changes_between_atoms_as_percent_of_their_mean_size": null}, "PBEsol against HSE06": {"on_each_atom's_sign": {"agree": 2, "disagree": 0}, "on_each_pair's_order": {"agree": 0, "disagree": 0, "too_close_to_tell": 1}, "mean_difference": -0.06, "mean_absolute_difference_as_percent_of_the_mean_size": 10.4, "mean_absolute_difference_in_changes_between_atoms_as_percent_of_their_mean_size": null}}, "median minutes for one hole on 32 CPUs, with each functional starting from the last one's orbitals": {"PBEsol": 5.6, "r²SCAN": 5.3, "HSE06": 50.5}, "run_times": ["single points of the ground state in VASP, in PBEsol, then r²SCAN, then HSE06, 2 runs (273 atoms): 4,503 to 5,150 s each on 32 vCPUs (AMD EPYC).", "single points with a core hole in VASP, in PBEsol, then r²SCAN, then HSE06, 14 runs (273 atoms): 2,807 to 10,407 s each on 32 vCPUs (AMD EPYC, Intel Xeon)."]}